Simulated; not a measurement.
{"formula": "Pb2RhF7", "space_group": "P2_1/c", "property": "Bader charges", "method": {"name": "r²SCAN, with Bader's analysis of the density", "program": "our DFT code", "known_error": "In our tests on over 100 crystals, our DFT code's and VASP's mean charges of an element differed by 0.01 e in the median, and by about 0.3 e at most, in perchlorates, where our DFT code's match a calculation with all the electrons."}, "notes": ["Sites are numbered by element in the order of the structure's list, and are given only where an element's atoms differ by 0.05 e or more.", "A Bader charge is not an oxidation state: in a salt it's usually smaller, and in an alloy it also counts how the atoms share the space.", "Our own script averages the atoms' charges, and gives any maximum of the density on a bond between two like atoms of a non-metal or metalloid to those atoms.", "The values leave out spin–orbit coupling.", "The remaining notes are on the crystal's structure and ground state.", "In our tests on compounds of Rh, Ir, Pd, Pt or Au with oxygen or a halogen, the gap in r²SCAN was typically 30 to 50% narrower than HSE06's, which may itself be too wide.", "With spin–orbit coupling a gap in r²SCAN is usually too narrow, so it needn't be nearer the real one than the gap without."], "caution": "The crystal's structure or ground state is in some doubt; see the notes after the results.", "structure": {"cell": {"a": 5.58, "b": 11.933, "c": 8.768, "beta": 90.79}, "sites": [["Pb", "4e", 0.2164, 0.2074, 0.05], ["Pb", "4e", 0.2335, 0.5544, 0.1527], ["Rh", "4e", 0.3048, 0.6319, 0.6811], ["F", "4e", 0.0064, 0.7218, 0.7184], ["F", "4e", 0.1059, 0.1045, 0.5079], ["F", "4e", 0.116, 0.0093, 0.1815], ["F", "4e", 0.2137, 0.6647, 0.4664], ["F", "4e", 0.3996, 0.0531, 0.8734], ["F", "4e", 0.4139, 0.5992, 0.8939], ["F", "4e", 0.49, 0.2313, 0.3165]], "relaxed_in": "r²SCAN", "starting_structure": "a measured one from the Crystallography Open Database"}, "values": {"mean_charges_e": {"Pb": 1.65, "Rh": 1.65, "F": -0.71}, "charges_of_unlike_sites_e": {"F1": -0.71, "F2": -0.77, "F3": -0.7, "F4": -0.68, "F5": -0.68, "F6": -0.7, "F7": -0.71}, "mean_basin_volumes_Å3": {"Pb": 20.4, "Rh": 11.9, "F": 13.3}}, "ground_state": {"method": "r²SCAN", "program": "our DFT code", "energy_above_hull_meV_per_atom": 0, "magnetic_order": "none"}, "notes_on_the_results": {"notes": ["The remaining notes are on the crystal's structure and ground state.", "The ground state's band edges weren't searched for again with spin–orbit coupling, so its gap with that may be too wide."]}, "run_times": {"this_property": ["Our DFT code, r²SCAN single point with Bader charges (40 atoms, 84 k-points): 29 s on 16 vCPUs (AMD EPYC)."]}}